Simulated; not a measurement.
{"formula": "YVO2(SeO3)2", "space_group": "Aem2", "property": "Raman spectrum", "method": {"name": "harmonic modes at Γ, from force constants, Born charges and Raman tensors by perturbation theory in r²SCAN, with Placzek's formula for a powder's areas at 532 nm and 300 K, off resonance", "program": "The DFT code, with our own scripts for the modes, their symmetries and their areas", "known_error": "In our tests on 40 insulators, half of 110 measured Raman lines were met within 1.4%, and nine in ten within 7%; none of those crystals had an imaginary mode at Γ."}, "notes": ["Strongest means of largest area. Widths aren't calculated, and a narrow line may stand taller.", "A mode whose frequency is imaginary or zero has no Raman strength.", "Only a few kinds of bond are examined in naming a mode's motion, so it may also stretch others.", "Polar modes are given at their transverse frequencies, with only the Raman area that is scattered within about 15 cm⁻¹ of those. Their longitudinal and oblique waves scatter at other frequencies, and are left out of the lines, the total and the shares.", "A negative frequency is an imaginary one.", "Stability away from Γ wasn't calculated.", "The remaining notes are on the crystal's structure and ground state.", "The gap in r²SCAN is typically 20 to 30% too narrow, by our tests."], "caution": "Some of these results are doubtful; see the notes after them.", "values": {"lines_allowed_by_symmetry": 69, "strongest_line_cm-1": null, "strongest_line_percent_of_area": null, "strongest_line_efficiency_1e-9_per_cm_per_sr": null, "total_efficiency_1e-9_per_cm_per_sr": null, "lines": [{"frequency_cm-1": -415, "symmetry": "B2", "area_percent_of_strongest": null, "kinetic_energy_and_motion": "V 52%, O 47%; stretches V–O"}, {"frequency_cm-1": 71, "symmetry": "A1", "area_percent_of_strongest": null, "kinetic_energy_and_motion": "O 31%, Se 27%, V 22%"}, {"frequency_cm-1": 76, "symmetry": "B1", "area_percent_of_strongest": null, "kinetic_energy_and_motion": "O 85%"}, {"frequency_cm-1": 78, "symmetry": "B2", "area_percent_of_strongest": null, "kinetic_energy_and_motion": "O 74%"}, {"frequency_cm-1": 87, "symmetry": "B2", "area_percent_of_strongest": null, "kinetic_energy_and_motion": "O 36%, Se 34%, Y 20%"}, {"frequency_cm-1": 90, "symmetry": "B1", "area_percent_of_strongest": null, "kinetic_energy_and_motion": "O 47%, Se 34%"}, {"frequency_cm-1": 117, "symmetry": "B1", "area_percent_of_strongest": null, "kinetic_energy_and_motion": "Se 66%, O 27%"}, {"frequency_cm-1": 125, "symmetry": "A2", "area_percent_of_strongest": null, "kinetic_energy_and_motion": "Se 62%, O 23%"}, {"frequency_cm-1": 130, "symmetry": "A2", "area_percent_of_strongest": null, "kinetic_energy_and_motion": "Se 41%, O 38%"}, {"frequency_cm-1": 133, "symmetry": "B2", "area_percent_of_strongest": null, "kinetic_energy_and_motion": "Y 82%"}, {"frequency_cm-1": 136, "symmetry": "B1", "area_percent_of_strongest": null, "kinetic_energy_and_motion": "Se 58%, O 34%"}, {"frequency_cm-1": 152, "symmetry": "A2", "area_percent_of_strongest": null, "kinetic_energy_and_motion": "Y 52%, O 45%"}, {"frequency_cm-1": 162, "symmetry": "A1", "area_percent_of_strongest": null, "kinetic_energy_and_motion": "Se 61%, O 22%"}, {"frequency_cm-1": 165, "symmetry": "B1", "area_percent_of_strongest": null, "kinetic_energy_and_motion": "Se 44%, O 37%, Y 16%"}, {"frequency_cm-1": 172, "symmetry": "A1", "area_percent_of_strongest": null, "kinetic_energy_and_motion": "Se 33%, O 29%, Y 27%"}, {"frequency_cm-1": 185, "symmetry": "B2", "area_percent_of_strongest": null, "kinetic_energy_and_motion": "O 78%"}, {"frequency_cm-1": 193, "symmetry": "A1", "area_percent_of_strongest": null, "kinetic_energy_and_motion": "Se 71%, O 25%"}, {"frequency_cm-1": 198, "symmetry": "A2", "area_percent_of_strongest": null, "kinetic_energy_and_motion": "O 45%, V 31%, Se 23%"}, {"frequency_cm-1": 199, "symmetry": "B2", "area_percent_of_strongest": null, "kinetic_energy_and_motion": "O 49%, V 18%, Y 17%"}, {"frequency_cm-1": 203, "symmetry": "B2", "area_percent_of_strongest": null, "kinetic_energy_and_motion": "Y 43%, O 26%, Se 26%"}, {"frequency_cm-1": 206, "symmetry": "A1", "area_percent_of_strongest": null, "kinetic_energy_and_motion": "Se 50%, O 37%"}, {"frequency_cm-1": 218, "symmetry": "B1", "area_percent_of_strongest": null, "kinetic_energy_and_motion": "O 75%, Y 21%"}, {"frequency_cm-1": 219, "symmetry": "A2", "area_percent_of_strongest": null, "kinetic_energy_and_motion": "O 69%, V 17%"}, {"frequency_cm-1": 238, "symmetry": "A1", "area_percent_of_strongest": null, "kinetic_energy_and_motion": "O 75%, Se 23%"}, {"frequency_cm-1": 242, "symmetry": "B2", "area_percent_of_strongest": null, "kinetic_energy_and_motion": "O 55%, V 34%"}, {"frequency_cm-1": 244, "symmetry": "B1", "area_percent_of_strongest": null, "kinetic_energy_and_motion": "O 61%, Y 35%"}, {"frequency_cm-1": 251, "symmetry": "B1", "area_percent_of_strongest": null, "kinetic_energy_and_motion": "O 77%, Y 15%"}, {"frequency_cm-1": 253, "symmetry": "A2", "area_percent_of_strongest": null, "kinetic_energy_and_motion": "O 59%, Se 24%, Y 16%"}, {"frequency_cm-1": 266, "symmetry": "B2", "area_percent_of_strongest": null, "kinetic_energy_and_motion": "O 90%"}, {"frequency_cm-1": 278, "symmetry": "B1", "area_percent_of_strongest": null, "kinetic_energy_and_motion": "O 45%, Y 28%, Se 17%"}, {"frequency_cm-1": 288, "symmetry": "A2", "area_percent_of_strongest": null, "kinetic_energy_and_motion": "O 98%"}, {"frequency_cm-1": 295, "symmetry": "A1", "area_percent_of_strongest": null, "kinetic_energy_and_motion": "O 96%"}, {"frequency_cm-1": 303, "symmetry": "A1", "area_percent_of_strongest": null, "kinetic_energy_and_motion": "O 96%"}, {"frequency_cm-1": 304, "symmetry": "B2", "area_percent_of_strongest": null, "kinetic_energy_and_motion": "O 91%"}, {"frequency_cm-1": 307, "symmetry": "B1", "area_percent_of_strongest": null, "kinetic_energy_and_motion": "O 42%, Y 39%"}, {"frequency_cm-1": 344, "symmetry": "B1", "area_percent_of_strongest": null, "kinetic_energy_and_motion": "O 66%, Se 19%"}, {"frequency_cm-1": 381, "symmetry": "A1", "area_percent_of_strongest": null, "kinetic_energy_and_motion": "O 73%"}, {"frequency_cm-1": 388, "symmetry": "B2", "area_percent_of_strongest": null, "kinetic_energy_and_motion": "O 75%, V 20%"}, {"frequency_cm-1": 390, "symmetry": "A2", "area_percent_of_strongest": null, "kinetic_energy_and_motion": "O 98%"}, {"frequency_cm-1": 408, "symmetry": "A1", "area_percent_of_strongest": null, "kinetic_energy_and_motion": "O 87%"}, {"frequency_cm-1": 419, "symmetry": "B2", "area_percent_of_strongest": null, "kinetic_energy_and_motion": "O 90%"}, {"frequency_cm-1": 420, "symmetry": "B1", "area_percent_of_strongest": null, "kinetic_energy_and_motion": "O 84%"}, {"frequency_cm-1": 431, "symmetry": "A1", "area_percent_of_strongest": null, "kinetic_energy_and_motion": "O 86%"}, {"frequency_cm-1": 431, "symmetry": "B1", "area_percent_of_strongest": null, "kinetic_energy_and_motion": "O 89%"}, {"frequency_cm-1": 440, "symmetry": "B1", "area_percent_of_strongest": null, "kinetic_energy_and_motion": "O 78%, V 16%"}, {"frequency_cm-1": 459, "symmetry": "B2", "area_percent_of_strongest": null, "kinetic_energy_and_motion": "O 88%"}, {"frequency_cm-1": 468, "symmetry": "B1", "area_percent_of_strongest": null, "kinetic_energy_and_motion": "O 58%, V 35%"}, {"frequency_cm-1": 473, "symmetry": "A2", "area_percent_of_strongest": null, "kinetic_energy_and_motion": "O 92%"}, {"frequency_cm-1": 481, "symmetry": "A1", "area_percent_of_strongest": null, "kinetic_energy_and_motion": "O 88%"}, {"frequency_cm-1": 482, "symmetry": "B1", "area_percent_of_strongest": null, "kinetic_energy_and_motion": "O 50%, V 45%"}, {"frequency_cm-1": 527, "symmetry": "A1", "area_percent_of_strongest": null, "kinetic_energy_and_motion": "O 95%"}, {"frequency_cm-1": 543, "symmetry": "B1", "area_percent_of_strongest": null, "kinetic_energy_and_motion": "O 69%, V 21%"}, {"frequency_cm-1": 543, "symmetry": "B2", "area_percent_of_strongest": null, "kinetic_energy_and_motion": "O 92%"}, {"frequency_cm-1": 557, "symmetry": "A2", "area_percent_of_strongest": null, "kinetic_energy_and_motion": "O 97%"}, {"frequency_cm-1": 581, "symmetry": "A2", "area_percent_of_strongest": null, "kinetic_energy_and_motion": "O 84%"}, {"frequency_cm-1": 632, "symmetry": "B2", "area_percent_of_strongest": null, "kinetic_energy_and_motion": "O 82%, Se 16%; stretches Se–O"}, {"frequency_cm-1": 644, "symmetry": "B1", "area_percent_of_strongest": null, "kinetic_energy_and_motion": "O 82%, Se 17%; stretches Se–O"}, {"frequency_cm-1": 656, "symmetry": "A1", "area_percent_of_strongest": null, "kinetic_energy_and_motion": "O 83%, Se 17%; stretches Se–O"}, {"frequency_cm-1": 669, "symmetry": "B1", "area_percent_of_strongest": null, "kinetic_energy_and_motion": "O 83%, Se 16%; stretches Se–O"}, {"frequency_cm-1": 711, "symmetry": "B2", "area_percent_of_strongest": null, "kinetic_energy_and_motion": "O 84%, Se 16%; stretches Se–O"}, {"frequency_cm-1": 751, "symmetry": "A2", "area_percent_of_strongest": null, "kinetic_energy_and_motion": "O 88%; stretches V–O and Se–O"}, {"frequency_cm-1": 755, "symmetry": "A1", "area_percent_of_strongest": null, "kinetic_energy_and_motion": "O 88%; stretches Se–O"}, {"frequency_cm-1": 757, "symmetry": "A2", "area_percent_of_strongest": null, "kinetic_energy_and_motion": "O 87%; stretches Se–O"}, {"frequency_cm-1": 805, "symmetry": "B1", "area_percent_of_strongest": null, "kinetic_energy_and_motion": "O 90%; stretches Se–O"}, {"frequency_cm-1": 820, "symmetry": "A1", "area_percent_of_strongest": null, "kinetic_energy_and_motion": "O 92%; stretches Se–O"}, {"frequency_cm-1": 825, "symmetry": "B1", "area_percent_of_strongest": null, "kinetic_energy_and_motion": "O 89%; stretches Se–O"}, {"frequency_cm-1": 849, "symmetry": "A1", "area_percent_of_strongest": null, "kinetic_energy_and_motion": "O 89%; stretches Se–O"}, {"frequency_cm-1": 936, "symmetry": "A1", "area_percent_of_strongest": null, "kinetic_energy_and_motion": "O 79%, V 21%; stretches V–O"}, {"frequency_cm-1": 1021, "symmetry": "A2", "area_percent_of_strongest": null, "kinetic_energy_and_motion": "O 76%, V 24%; stretches V–O"}], "optical_modes_by_where_symmetry_allows_them": {"Raman": "14A2", "Raman and infrared": "18A1 + 21B1 + 16B2"}, "mean_electronic_permittivity": 4.65}, "structure": {"cell": {"a": 10.58, "b": 7.255, "c": 8.055}, "sites": [["Y", "4a", 0, 0, 0], ["V", "4b", 0.5, 0, 0.0095], ["Se", "4c", 0.2021, 0.25, 0.311], ["Se", "4c", 0.2738, 0.25, 0.8523], ["O", "4b", 0.5, 0, 0.2079], ["O", "4c", 0.1229, 0.25, 0.9269], ["O", "4c", 0.1375, 0.25, 0.5093], ["O", "4c", 0.4664, 0.25, 0.4711], ["O", "8d", 0.1122, 0.0697, 0.2433], ["O", "8d", 0.3242, 0.0626, 0.9665]], "relaxed_in": "r²SCAN", "starting_structure": "a measured one from the Crystallography Open Database"}, "ground_state": {"method": "r²SCAN", "program": "dft", "energy_above_hull_meV_per_atom": 14, "magnetic_order": "none"}, "notes_on_the_results": {"notes": ["By the unsettled areas, the line of largest area above 50 cm⁻¹, at 936 cm⁻¹ and of symmetry A1, has an efficiency of 515 × 10⁻⁹ per cm and steradian, and 18% of the area of all the transverse lines above 50 cm⁻¹. Together, they have 2869 × 10⁻⁹ per cm and steradian.", "No strongest line or area counts as a value, since the structure is unstable as calculated.", "In the vibration at 936 cm⁻¹, with the largest move of an atom taken as 0.1 Å, the first-order changes of length include 0.00 to +0.13 Å for V–O (1.60 to 1.87 Å long, and changing most at 1.60).", "For the three strongest lines by the unsettled areas, the sites with at least 15% of the kinetic energy are: O1 (77%) and V (21%) in the A1 line at 936 cm⁻¹; O5 (65%) in the A1 line at 849 cm⁻¹; O6 (69%) and O4 (16%) in the A1 line at 527 cm⁻¹. An element's sites are numbered in the structure's order.", "With a least direct gap of only 1.49 eV in r²SCAN, the Raman strengths are rough, and in our test a gap of 1.2 eV gave ZnO the wrong strongest line. They grow fast as a gap narrows, so any error in the gap shows in them, and a laser of 2.33 eV that is near the real gap, or above it, gives other strengths, by resonance.", "An imaginary frequency means that in r²SCAN the crystal would distort along that vibration. Moving the atoms along the vibration at 415i cm⁻¹ would lower the space group to Pc."]}, "run_times": {"this_property": ["r²SCAN DFPT Γ-point phonons, permittivity and Born charges with their ground state (24 atoms, 72 k-points, further k-points of its own for the field's response): 3.1 min on 16 vCPUs (AMD EPYC).", "r²SCAN DFPT Raman tensors and χ⁽²⁾ with their ground state (24 atoms, 75 k-points, further k-points of its own for the field's response): 5.2 min on 16 vCPUs (AMD EPYC).", "Together these used 2.2 vCPU-hours."]}}